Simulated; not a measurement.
{"formula": "Sc3AsSe2", "space_group": "Immm", "property": "orbital make-up of the electronic states", "method": {"name": "r²SCAN, with Löwdin's projections of the states", "program": "our DFT code", "known_error": "In our tests on 61 crystals, our DFT code and VASP agreed within 0.05 eV on a centre and 1 point on a share nine times in ten, but another choice of orbitals often changes a share by 10 to 60% of itself, and typically moves a centre by 0.1 eV, or by 0.3 for an early metal's d and 0.7 for a metal's p."}, "notes": ["Our DFT code projects the states on free atoms' orbitals, made orthogonal by Löwdin's method, and our own script averages over energy, so counts and shares are approximate.", "A shell's centre is the mean energy of the middle 80% of its filled states, over all its element's atoms, and its marks are the means around their 10% and 90% points. Its count includes its share of the bonds, so a formally empty shell has one too.", "Energies are from the Fermi level, and states are counted down to −17 eV. A shell may have gaps between its marks, so its centre is a mean and needn't be a level. Weight in a distant band can pull a mark far out, and the centre too.", "Densities of states are of both spins, and are converged to about 5%, except beside narrow peaks and in dips. Those at the Fermi level are averaged over about 0.1 eV, so beside a steep edge they take in its tail.", "The rest of the states lies in shells that aren't named, such as most elements' outer s, or in no orbital, as between the atoms. Most metals' empty p shells aren't projected on, so their neighbours' counts and shares take in part of that weight.", "The d shell of Sc is wide enough to take in part of the neighbours' states, so its weight in the filled states and at the Fermi level can be too high.", "These states are calculated without spin–orbit coupling, which would split Se 4p."], "values": {"filled_shells": {"Sc 3d": {"electrons_per_atom": 1.9, "centre_eV": -3.31, "lower_mark_eV": null, "upper_mark_eV": -0.3}, "As 4s": {"electrons_per_atom": 1.6, "centre_eV": -11.85, "lower_mark_eV": -12.1, "upper_mark_eV": -11.0}, "As 4p": {"electrons_per_atom": 4.1, "centre_eV": -3.63, "lower_mark_eV": -5.6, "upper_mark_eV": -2.8}, "Se 4p": {"electrons_per_atom": 4.8, "centre_eV": -5.09, "lower_mark_eV": -6.3, "upper_mark_eV": -3.6}}, "states_at_the_fermi_level_per_eV_per_atom": 0.49, "mean_states_per_eV_per_atom_in_ranges_from_the_fermi_level": {"−1.5 to 0 eV": 0.22, "−0.3 to 0 eV": 0.43, "0 to 0.3 eV": 0.55, "0 to 1.5 eV": 1.09}, "shares_at_the_fermi_level_percent": {"Sc 3d": 88, "Se 4p": 4, "As 4p": 2, "the rest": 6}, "states_at_the_fermi_level_per_eV_per_atom_of_its_element": {"Sc 3d": 0.86, "As 4s": 0.003, "As 4p": 0.059, "Se 4p": 0.062}}, "structure": {"cell": {"a": 3.866, "b": 5.447, "c": 11.658}, "sites": [["Sc", "2a", 0, 0, 0], ["Sc", "4i", 0, 0, 0.3431], ["As", "2d", 0.5, 0, 0.5], ["Se", "4j", 0.5, 0, 0.1691]], "relaxed_in": "r²SCAN", "starting_structure": "a calculated one from the Alexandria database"}, "ground_state": {"method": "r²SCAN", "program": "our DFT code", "energy_above_hull_meV_per_atom": 6, "magnetic_order": "none"}, "notes_on_the_results": {"notes": ["Part of Sc 3d lies far down, among the s bands, which pull its lower mark down to −8.6 eV, so that isn't given as a value.", "Within 1.5 eV of the Fermi level the density of states, per eV and atom and averaged over about 0.1 eV, is highest (2.19) at the upper end of that range. Within 1.5 eV of the Fermi level it is lowest (0.036) at the lower end of that range."]}, "run_times": {"this_property": ["Our DFT code, r²SCAN single point with density of states (6 atoms, 10×10×10 k-mesh, 18×18×18 k-mesh for the density of states): 28 s on 16 vCPUs (AMD EPYC)."]}}